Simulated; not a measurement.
{"formula": "VIrPt2", "space_group": "P4/mmm", "property": "relaxed structure and formation energy", "method": {"name": "r²SCAN", "program": "dft", "known_error": "On magnetic metals in our tests, it missed measured formation enthalpies by 0.08 eV per atom and volumes by 2% on average. Its competing phases and elements may have used any of our builds. Put on one zero, their energies agreed within 0.13 meV per atom in nine of ten, but about one magnetic run in fifty ended in another state."}, "notes": ["A learned potential took the relaxation's first steps, and DFT finished it. No distortion of lower symmetry was looked for, except any that an order of spins or orbitals brings, so the crystal may be unstable against one.", "The values with spin–orbit coupling rest on a further run, with no atom moved and the spins started along c. All the others leave it out.", "The hull is built from a list of measured and predicted phases of these elements, in the same method. Most of those were relaxed by a learned potential and then loosely by DFT, which in a few left the potential's cell as it was.", "In our tests the cohesive energies of 22 transition metals missed by 0.4 eV per atom on average, and a compound carries its elements' errors in proportion.", "The states at the Fermi level are averaged over about 0.1 eV.", "The formation energy is relative to bcc V, fcc Ir and fcc Pt.", "Our list of phases has no other structure of this formula, so none was compared.", "r²SCAN can give a metal moments that are too large, or that the real one lacks, and can choose the wrong order."], "structure": {"cell": {"a": 3.83, "c": 3.933}, "sites": [["V", "1a", 0, 0, 0], ["Ir", "1c", 0.5, 0.5, 0], ["Pt", "2e", 0, 0.5, 0.5]], "relaxed_in": "r²SCAN", "before_relaxation": {"source": "a calculated one from the Alexandria database", "space_group": "P4/mmm", "cell": {"a": 3.859, "c": 3.948}, "sites": [["V", "1a", 0, 0, 0], ["Ir", "1c", 0.5, 0.5, 0], ["Pt", "2e", 0, 0.5, 0.5]]}}, "values": {"formation_energy_eV_per_atom": -0.474, "energy_above_hull_meV_per_atom": 60, "cohesive_energy_eV_per_atom": 6.26, "band_gap_eV": 0.0, "states_at_fermi_level_per_eV_per_atom": 0.93, "unenhanced_sommerfeld_coefficient_mJ_per_K2_per_mol_of_atoms": 2.2, "density_g_per_cm3": 18.23, "volume_Å3_per_atom": 14.42, "magnetic_order": "ferromagnetic", "kind_of_order_is_decided_in_this_method": true, "net_moment_μB_per_formula_unit": 0.92, "formation_energy_with_spin_orbit_eV_per_atom": -0.465, "band_gap_with_spin_orbit_eV": 0.0, "states_at_fermi_level_with_spin_orbit_per_eV_per_atom": 0.94, "dimensions_of_bonding": 3, "is_polar": false, "nearest_neighbours_Å": {"Pt–Pt": 2.71, "V–Ir": 2.71}, "neighbours": {"V": "4 Ir at 2.71 Å and 8 Pt at 2.74 Å [cuboctahedron]", "Ir": "4 V at 2.71 Å and 8 Pt at 2.74 Å [cuboctahedron]", "Pt": "4 Pt at 2.71 Å, 4 V at 2.74 Å and 4 Ir at 2.74 Å [cuboctahedron]"}, "shortest_distances_of_other_pairs_Å": {"V–V": 3.83, "Ir–Ir": 3.83}, "lowest_mixture_of_other_formulas": [{"formula": "VPt3", "space_group": "Pm-3m", "share_of_atoms": 0.667, "formation_energy_eV_per_atom": -0.524, "structure_is_from": "the Materials Project"}, {"formula": "VIr3", "space_group": "P6_3/mmc", "share_of_atoms": 0.333, "formation_energy_eV_per_atom": -0.554, "structure_is_from": "the Materials Project"}], "energy_above_that_mixture_meV_per_atom": 60}, "notes_on_the_results": {"notes": ["The VIr₃ in the mixture lies 19 meV per atom below a measured form, which is in space group Pm-3m (COD 1538096)."]}, "run_times": {"relaxation_and_ground_state": ["The learned potential PET-OMat, first guess at the structure, which DFT may not use (4 atoms): 6 s on 4 vCPUs (AMD EPYC).", "r²SCAN single point, 12 runs: from 5 s (4 atoms, 700 k-points, light settings) to 35 s (16 atoms, 200 k-points, spin-polarised, light settings) on 4 vCPUs (AMD EPYC), summing to 3.0 min.", "r²SCAN single point (8 atoms, 800 k-points, spin-polarised): 16 s on 16 vCPUs (AMD EPYC).", "r²SCAN relaxation (4 atoms, 640 k-points, spin-polarised, 5 steps): 14 s on 4 vCPUs (AMD EPYC).", "r²SCAN relaxation, 4 runs (spin-polarised): from 12 s (8 atoms, 320 k-points, 4 steps) to 23 s (8 atoms, 800 k-points, 4 steps) on 16 vCPUs (AMD EPYC), summing to 66 s.", "r²SCAN single point (4 atoms, 700 k-points, spin-polarised, light settings): 17 s on 4 vCPUs (AMD EPYC).", "r²SCAN single point with band energies (4 atoms, 3,456 k-points, bands at 333 k-points, spin-polarised): 14 s on 16 vCPUs (AMD EPYC).", "r²SCAN single point with density of states (4 atoms, 2,662 k-points, spin-polarised): 32 s on 4 vCPUs (AMD EPYC).", "r²SCAN+SOC single point with density of states (4 atoms, 2,662 k-points): 24 s on 16 vCPUs (AMD EPYC).", "Together these used 49 vCPU-minutes."]}}